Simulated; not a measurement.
{"formula": "Ba2HgBr6", "space_group": "P2_1/c", "property": "Bader charges", "method": {"name": "r²SCAN+rVV10, with Bader's analysis of the density", "program": "our DFT code", "known_error": "In our tests on over 100 crystals, our DFT code's and VASP's mean charges of an element differed by 0.01 e in the median, and by about 0.3 e at most, in perchlorates, where our DFT code's match a calculation with all the electrons."}, "notes": ["Sites are numbered by element in the order of the structure's list, and are given only where an element's atoms differ by 0.05 e or more.", "A Bader charge is not an oxidation state: in a salt it's usually smaller, and in an alloy it also counts how the atoms share the space.", "Our own script averages the atoms' charges, and gives any maximum of the density on a bond between two like atoms of a non-metal or metalloid to those atoms.", "The values leave out spin–orbit coupling.", "The remaining notes are on the crystal's structure and ground state.", "The gap of a halide in r²SCAN+rVV10 is typically 25 to 35% too narrow, by our tests."], "values": {"mean_charges_e": {"Ba": 1.58, "Hg": 0.72, "Br": -0.65}, "charges_of_unlike_sites_e": {"Br1": -0.56, "Br2": -0.7, "Br3": -0.67}, "mean_basin_volumes_Å3": {"Ba": 26.9, "Hg": 21.0, "Br": 36.9}}, "structure": {"cell": {"a": 6.928, "b": 8.605, "c": 11.965, "beta": 123.88}, "sites": [["Ba", "4e", 0.2993, 0.1148, 0.7443], ["Hg", "2a", 0, 0, 0], ["Br", "4e", 0.1589, 0.0207, 0.2582], ["Br", "4e", 0.2067, 0.6848, 0.0516], ["Br", "4e", 0.4029, 0.1721, 0.0534]], "relaxed_in": "r²SCAN+rVV10", "starting_structure": "a calculated one from the Alexandria database"}, "ground_state": {"method": "r²SCAN+rVV10", "program": "our DFT code", "energy_above_hull_meV_per_atom": 14, "magnetic_order": "none"}, "run_times": {"this_property": ["Our DFT code, r²SCAN+rVV10 single point with Bader charges (18 atoms, 72 k-points): 16 s on 16 vCPUs (Intel Xeon)."]}}